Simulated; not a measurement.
{"formula": "CaLa2Cu", "space_group": "P4mm", "property": "a calculation that gave no result", "of": {"calculation": "magnetocrystalline anisotropy", "settings": {"functional": "r2SCAN", "self-consistent": false}}, "method": {"name": "magnetocrystalline anisotropy, for the crystal as relaxed in r²SCAN", "program": "dft"}, "caution": "The crystal's structure or ground state is in some doubt; see the notes after the results.", "structure": {"cell": {"a": 3.649, "c": 9.323}, "sites": [["Ca", "1a", 0, 0, 0], ["La", "1a", 0, 0, 0.376], ["La", "1b", 0.5, 0.5, 0.6617], ["Cu", "1b", 0.5, 0.5, 0.1936]], "relaxed_in": "r²SCAN", "starting_structure": "a calculated one from the Alexandria database"}, "ground_state": {"method": "r²SCAN", "program": "dft", "energy_above_hull_meV_per_atom": 77, "magnetic_order": "ferromagnetic", "kind_of_order_is_decided_in_this_method": false}, "notes_on_the_results": {"notes": ["The anisotropy is not settled, since the spins' response to spin–orbit coupling could not be solved.", "The remaining notes are on the crystal's structure and ground state.", "The magnetic order is undecided, since the lowest states are too close to rank with confidence. DFT often gives a metal weak moments that the real one lacks, so this one's may not be real."]}, "run_times": {"this_calculation": ["r²SCAN single point with force-theorem magnetic anisotropy, stopped by an error, 2 runs (4 atoms, 288 k-points, spin-polarised): 76 to 86 s each on 16 vCPUs (Intel Xeon)."]}}